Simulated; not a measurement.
{"formula": "Cu6AsSe2", "space_group": "C2/c", "property": "plasma frequency and Fermi velocity", "method": {"name": "r²SCAN", "program": "The DFT code and BoltzTraP2 26.3.1", "known_error": "In our tests on 28 metals, its plasma frequencies missed the measured ones by 13% in the median and were mostly too high, most of all in the magnets Fe and FeSn, at 1.7 and 2.6 times the measured."}, "notes": ["BoltzTraP2 interpolated the bands from 544 irreducible k-points. The sums over the Fermi surface are at 300 K, without spin–orbit coupling. The plasma frequency is Drude's, unscreened. All electrons are taken to have one mean free path λ, which isn't calculated. Correlations that make electrons heavier are left out."], "structure": {"cell": {"a": 14.037, "b": 6.057, "c": 7.933, "beta": 121.28}, "sites": [["Cu", "8f", 0.0319, 0.1643, 0.1207], ["Cu", "8f", 0.1076, 0.1679, 0.8907], ["Cu", "8f", 0.1258, 0.4778, 0.6112], ["As", "4e", 0, 0.4963, 0.25], ["Se", "8f", 0.1785, 0.085, 0.6725]], "relaxed_in": "r²SCAN", "starting_structure": "a calculated one from the Alexandria database"}, "values": {"plasma_frequency_eV": 2.5, "rms_fermi_velocity_1e5_m_per_s": 2.89, "resistivity_times_mean_free_path_1e-16_ohm_m2": 25.4, "lowest_plasma_frequency_eV": 1.99, "highest_plasma_frequency_eV": 3.03, "resistivity_times_mean_free_path_along_best_axis_1e-16_ohm_m2": 18.2, "resistivity_times_mean_free_path_along_worst_axis_1e-16_ohm_m2": 33.9}, "ground_state": {"method": "r²SCAN", "program": "dft", "energy_above_hull_meV_per_atom": 70, "magnetic_order": "none"}, "notes_on_the_results": {"notes": ["The plasma frequency is 3.03 eV at 6° from c, 2.38 at 6° from the normal to the bc plane and 1.99 along b, with a root mean square of 2.50. On their own k-mesh, these sums have 0.46 states per eV and atom at the Fermi level.", "The resistivity times λ is 18.2 × 10⁻¹⁶ Ω m² at 7° from c, 29.6 at 7° from the normal to the bc plane and 33.9 along b, with a harmonic mean of 25.4."]}, "run_times": {"this_property": ["r²SCAN single point with band energies, 5 runs (18 atoms, 160 k-points): from 30 s (bands at 78 k-points) to 4.5 min (bands at 544 k-points) on 16 vCPUs (Intel Xeon), summing to 10 min.", "BoltzTraP2, band interpolation and Boltzmann transport, 3 runs (18 atoms): from 2 s (7 bands, 78 irreducible k-points) to 4 s (6 bands, 544 irreducible k-points) on 4 vCPUs (AMD EPYC), summing to 10 s.", "Together these used 2.7 vCPU-hours."]}}